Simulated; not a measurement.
{"formula": "C16H28Cu4I4N4O2S2", "space_group": "P-1", "property": "relaxed structure and formation energy", "method": {"name": "r²SCAN+rVV10", "program": "dft", "known_error": "On molecular and organic crystals with hydrogen in our tests, none with a Hubbard U, it put 14 formation energies 0.1 eV per atom below their measured enthalpies, and made volumes 5% too small, on average. Its competing phases and elements may have used any of our builds. Put on one zero, their energies agreed within 0.13 meV per atom in nine of ten, but about one magnetic run in fifty ended in another state."}, "notes": ["The values with spin–orbit coupling rest on a further run, with no atom moved. All the others leave it out.", "The hull is built from a list of measured and predicted phases of these elements, in the same method. Most of those were relaxed by a learned potential and then loosely by DFT, which in a few left the potential's cell as it was.", "In our tests the cohesive energies of 22 transition metals missed by 0.4 eV per atom on average, and a compound carries its elements' errors in proportion.", "The formation energy leaves out zero-point energy, which matters with so much hydrogen.", "An organic compound can lie far above the hull and still keep, since its bonds change only over high barriers.", "The groups are judged by their atoms' distances, and leave out bonds to metals.", "A label such as N1 counts that element's sites, in the structure's order.", "Our list of phases has no other structure of this formula, so none was compared.", "r²SCAN binds monovalent Cu in halides too weakly against divalent Cu and the metal, by 0.3 to 0.5 eV for each Cu atom in our tests against measurement. So it makes the real CuCl, CuBr and CuI unstable, and halides with less Cu too stable.", "r²SCAN+rVV10 puts Cu's and Ag's filled d levels too high, so such a compound's gap is typically 0.6 to 1.1 eV too narrow, and can close."], "structure": {"cell": {"a": 7.206, "b": 9.022, "c": 12.456, "alpha": 112.58, "beta": 94.94, "gamma": 103.4}, "sites": [["N", "2i", 0.0323, 0.3667, 0.0237], ["N", "2i", 0.4596, 0.9115, 0.8008], ["H", "2i", 0.0061, 0.3229, 0.8448], ["H", "2i", 0.0622, 0.86, 0.7441], ["H", "2i", 0.0814, 0.4224, 0.26], ["H", "2i", 0.0582, 0.0221, 0.4042], ["H", "2i", 0.1168, 0.0644, 0.1766], ["H", "2i", 0.1963, 0.7883, 0.1164], ["H", "2i", 0.2614, 0.9746, 0.3377], ["H", "2i", 0.2612, 0.5516, 0.1596], ["H", "2i", 0.2681, 0.3545, 0.1932], ["H", "2i", 0.2813, 0.5275, 0.0134], ["H", "2i", 0.2826, 0.1396, 0.9923], ["H", "2i", 0.2976, 0.1036, 0.4923], ["H", "2i", 0.3896, 0.2642, 0.9187], ["H", "2i", 0.4631, 0.7564, 0.9673], ["Cu", "2i", 0.1507, 0.4455, 0.5236], ["Cu", "2i", 0.4425, 0.7039, 0.6671], ["C", "2i", 0.0103, 0.7401, 0.9232], ["C", "2i", 0.086, 0.6686, 0.0887], ["C", "2i", 0.0842, 0.1747, 0.239], ["C", "2i", 0.1142, 0.3128, 0.1962], ["C", "2i", 0.1798, 0.5287, 0.0743], ["C", "2i", 0.2126, 0.0683, 0.4051], ["C", "2i", 0.4117, 0.1798, 0.9592], ["C", "2i", 0.4413, 0.0319, 0.872], ["O", "2i", 0.1423, 0.8726, 0.9705], ["S", "2i", 0.2545, 0.2554, 0.379], ["I", "2i", 0.2191, 0.7229, 0.4953], ["I", "2i", 0.319, 0.4522, 0.7234]], "relaxed_in": "r²SCAN+rVV10", "before_relaxation": {"source": "a measured one from the Crystallography Open Database", "space_group": "P-1", "cell": {"a": 7.363, "b": 9.166, "c": 12.437, "alpha": 111.33, "beta": 95.21, "gamma": 103.64}, "sites": [["N", "2i", 0.0307, 0.3701, 0.0268], ["N", "2i", 0.4593, 0.9209, 0.8002], ["H", "2i", 0.0035, 0.3284, 0.8533], ["H", "2i", 0.0492, 0.8622, 0.7496], ["H", "2i", 0.0724, 0.4023, 0.2559], ["H", "2i", 0.0762, 0.03, 0.4125], ["H", "2i", 0.1092, 0.077, 0.1795], ["H", "2i", 0.1799, 0.7722, 0.1162], ["H", "2i", 0.2407, 0.9802, 0.3443], ["H", "2i", 0.2416, 0.5468, 0.1555], ["H", "2i", 0.2443, 0.3526, 0.1962], ["H", "2i", 0.27, 0.5314, 0.0259], ["H", "2i", 0.289, 0.1416, 0.9855], ["H", "2i", 0.2914, 0.0903, 0.4826], ["H", "2i", 0.3758, 0.2481, 0.9149], ["H", "2i", 0.4881, 0.7639, 0.9827], ["Cu", "2i", 0.1509, 0.4384, 0.5245], ["Cu", "2i", 0.4431, 0.708, 0.6685], ["C", "2i", 0.0093, 0.7375, 0.9212], ["C", "2i", 0.0808, 0.6654, 0.0885], ["C", "2i", 0.0828, 0.1722, 0.2387], ["C", "2i", 0.1082, 0.3116, 0.1982], ["C", "2i", 0.1748, 0.5289, 0.077], ["C", "2i", 0.2104, 0.0665, 0.4078], ["C", "2i", 0.4002, 0.1765, 0.9534], ["C", "2i", 0.4363, 0.0313, 0.8666], ["O", "2i", 0.1365, 0.8685, 0.9697], ["S", "2i", 0.2524, 0.2489, 0.378], ["I", "2i", 0.2157, 0.7128, 0.4919], ["I", "2i", 0.3283, 0.4594, 0.7259]]}}, "values": {"formation_energy_eV_per_atom": -0.192, "energy_above_hull_meV_per_atom": 180, "cohesive_energy_eV_per_atom": 4.23, "band_gap_eV": 3.1, "gap_is_direct": true, "least_direct_gap_eV": 3.1, "density_g_per_cm3": 2.64, "volume_Å3_per_atom": 11.89, "magnetic_order": "none", "formation_energy_with_spin_orbit_eV_per_atom": -0.19, "band_gap_with_spin_orbit_eV": 3.04, "least_direct_gap_with_spin_orbit_eV": 3.04, "covalent_groups_of_non_metals_per_formula_unit": {"C12H22N2O2S2": 1, "C2H3N": 2}, "dimensions_of_bonding": 2, "is_polar": false, "nearest_neighbours_Å": {"H–C": 1.09, "N–C": 1.15, "C–O": 1.23, "C–S": 1.8, "N–Cu": 1.94, "Cu–S": 2.28, "Cu–I": 2.6}, "neighbours": {"N1": "3 C (1 at 1.36, 1 at 1.45 and 1 at 1.46 Å)", "N2": "1 C at 1.15 Å and 1 Cu at 1.94 Å (C–N–Cu 169°)", "H1, H2, H3, H4, H5, H6, H7, H8, H9, H10, H11, H12, H13 and H14": "1 C at 1.09 to 1.10 Å", "Cu1": "1 S at 2.28 Å, 3 I (1 at 2.60, 1 at 2.65 and 1 at 2.68 Å) and 2 Cu at 2.63 and 2.69 Å [CuSI₃ tetrahedron, angles 101 to 119°]", "Cu2": "1 N at 1.94 Å, 1 S at 2.29 Å (N–Cu–S 104°), 2 I at 2.61 and 2.65 Å and 1 Cu at 2.63 Å [CuNSI₂ tetrahedron, angles 102 to 118°]", "C1": "1 O at 1.23 Å, 1 N at 1.36 Å and 1 C at 1.51 Å", "C2 and C5": "2 H at 1.09 to 1.10 Å (108 to 109° apart), 1 N at 1.45 to 1.46 Å and 1 C at 1.52 Å (N–C–C 110°)", "C3": "2 H at 1.09 Å (110° apart), 1 C at 1.51 Å and 1 S at 1.82 Å (C–C–S 107°)", "C4": "2 H at 1.09 and 1.10 Å (106° apart) and 2 C at 1.51 Å (C–C–C 113°)", "C6": "3 H at 1.09 Å and 1 S at 1.80 Å", "C7": "3 H at 1.09 Å and 1 C at 1.44 Å", "C8": "1 N at 1.15 Å and 1 C at 1.44 Å (N–C–C 178°)", "O": "1 C at 1.23 Å", "S": "2 C at 1.80 and 1.82 Å (100° apart) and 2 Cu at 2.28 and 2.29 Å", "I1": "3 Cu (1 at 2.60, 1 at 2.65 and 1 at 2.68 Å)", "I2": "2 Cu at 2.61 and 2.65 Å (60° apart)"}, "lowest_mixture_of_other_formulas": [{"formula": "NH4I", "space_group": "P4/nmm", "share_of_atoms": 0.4, "formation_energy_eV_per_atom": -0.499, "structure_is_from": "the Materials Project"}, {"formula": "C", "share_of_atoms": 0.233}, {"formula": "CH4", "space_group": "I-43m", "share_of_atoms": 0.167, "formation_energy_eV_per_atom": -0.258, "structure_is_from": "the Materials Project"}, {"formula": "H2O", "space_group": "R-3", "share_of_atoms": 0.1, "formation_energy_eV_per_atom": -1.067, "structure_is_from": "the Materials Project"}, {"formula": "Cu3S2", "space_group": "P-42_1m", "share_of_atoms": 0.083, "formation_energy_eV_per_atom": -0.267, "structure_is_by_analogy": true}, {"formula": "Cu", "share_of_atoms": 0.017}], "energy_above_that_mixture_meV_per_atom": 180}, "measured": ["Measured at 173 K: a = 7.363 Å, b = 9.166 Å, c = 12.437 Å, α = 111.33°, β = 95.21° and γ = 103.64° (Kim et al., Inorganic Chemistry Communications, 2013; COD 4350813). The relaxed volume is 4.3% smaller. In the measured cell, the relaxed fractional coordinates put every atom but H within 0.10 Å of its measured place, and every H within 0.24 Å. A measured place of H is often rough, above all where it was found with X-rays, which hardly see H and put it too near the atom that it is bonded to. One Cu atom's 2 nearest Cu in the measured crystal lie at a mean of 2.79 Å, and in the relaxed one the same atoms lie at a mean of 2.66 Å. One C atom's nearest N in the measured crystal lies at 1.11 Å, and in the relaxed one those two lie 1.15 Å apart. Either the calculation or the measurement may be at fault, since published coordinates are often much less sure than the cell."], "notes_on_the_results": {"notes": ["DFT reaches this structure both by itself and after a learned potential has taken the relaxation's first steps. No distortion of lower symmetry was looked for, except any that an order of spins or orbitals brings, so the crystal may be unstable against one.", "Through its 1 S and 3 I, Cu1 shares edges with 2 Cu, and corners with 2 Cu (Cu–S/I–Cu 109 to 126°). Through its 1 N, 1 S and 2 I, Cu2 shares an edge with 1 Cu, and corners with 2 Cu (Cu–S/I–Cu 109 to 126°). That count leaves out C and O.", "The strongest bonds, judged by their lengths, form layers, and the shortest contact between those is H–H at 2.47 Å. Between atoms other than H it is C–O at 3.18 Å.", "The formation energy is relative to N₂ molecules, H₂ molecules, fcc Cu, graphite, O₂ molecules, orthorhombic S₈ and solid I₂.", "No moments survive from a start with parallel spins.", "The band gap is direct, at Γ. The valence bands are as high at the zone-boundary point k = (0, 0, 0.5), to within 0.01 eV. The conduction bands are as low at a point near k = (−0.11, 0.16, 0.04), to within 0.01 eV. Here k is in the reciprocal axes of the conventional cell."]}, "run_times": {"relaxation_and_ground_state": ["The learned potential PET-MAD, first guess at the structure, which DFT may not use (60 atoms): 37 s on 4 vCPUs (AMD EPYC).", "r²SCAN+rVV10 single point, 3 runs (60 atoms): from 11 s (12 k-points) to 26 s (18 k-points, spin-polarised) on 16 vCPUs (AMD EPYC), summing to 63 s.", "r²SCAN+rVV10 relaxation, 3 runs (60 atoms): from 28 s (12 k-points, 11 steps) to 54 s (18 k-points, 13 steps) on 16 vCPUs (AMD EPYC), summing to 1.9 min.", "r²SCAN+rVV10 single point with band energies, 3 runs (60 atoms, 18 k-points): from 20 s (bands at 15 k-points) to 46 s (bands at 95 k-points) on 16 vCPUs (AMD EPYC), summing to 92 s.", "r²SCAN+rVV10+SOC single point with band energies (60 atoms, 12 k-points, bands at 15 k-points): 38 s on 16 vCPUs (AMD EPYC).", "Together these used 85 vCPU-minutes."]}}